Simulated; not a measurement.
{"material": "amorphous SiO₂/largely crystalline HfO₂ with an oxide layer of 50% C and 50% Sr", "family": "dipole layers between amorphous silica and largely crystalline hafnia", "design": {"dopant": "C", "codopant": "Sr", "share": 50}, "added_cations_1e14_per_cm2": {"C": 3.63, "Sr": 3.63}, "method": "Learned potentials made this structure. NEP89 quenched the two films, and PET-MAD relaxed them, and then, with every mass set to 25 u, melted the middle of the stack at 5000 K, held it at 3200 K for 4.5 ps, cooled it to 1400 K in 9 ps and then to 100 K, and relaxed it. r²SCAN at 500 eV (PAW, Γ point, dipole correction) then relaxed it for up to 12 steps, towards 0.12 eV/Å. Atoms tagged 0 stayed where the potentials put them, and those tagged 2 moved as one body. The undoped stacks' and crystalline oxides' values were calculated beforehand in the DFT code, with the same PAW files. A threshold shift is the vacuum step of a blank, which is the same stack with a layer of HfO₂, less this stack's. In trials with C alone, no chain of bonds joined the silica to the hafnia in 12 of 16 cells. The shift of such a cell is that of two separate faces with the oxide between them, and not of a bonded gate stack. About half of the carbon was free CO₂.", "check_against_measurements": "This method missed its check: for six elements, differences between mean shifts were 0.32 V off, where 0.25 was allowed and predicting no change gives 0.44. That supports a large change's direction, and not its size. The other quantities are unchecked. No measured shift was compared for C. Measured with Sr alone, in other stacks: the most negative of five caps of unknown dose (Kirsch et al., Applied Physics Letters, 2008), whose shifts were 0.25 to 0.6 V in size (Sivasubramani et al., VLSI Symposium 2007).", "limits": "There is no silicon channel, gate metal or fixed charge, and the layer was put at the interface by hand. The potentials have no explicit long-range electrostatics. PET-MAD's energies favour large dipoles more than r²SCAN's do, so it probably exaggerates differences between layers. The slab's free faces can set its gap. The melt's height is fixed by an assumed volume for each oxide, which the added thickness mostly repeats.", "note": "This is one small glass. Its step scatters from glass to glass by 0.6 to 1.2 V, depending on the layer, so only the mean of many is a prediction. A state's shares are as the DFT code divides it among the atoms, and another division would give other shares.", "zero_of_the_shifts": "The blank only adds HfO₂ to HfO₂, which should shift nothing, yet its vacuum step lies 0.26 ± 0.05 V from that of the stack with no layer, for an unknown cause. So the zero of these shifts is unsure by about that much, and those from the blank were mostly more negative than the measured ones.", "threshold_shift_of_all_cells_V": {"mean": -0.908, "standard_error": 0.102, "cells": 125, "mean_from_the_stack_with_no_layer": -0.639}, "r2SCAN": {"vacuum_step_hafnia_less_silica_eV": 0.208, "slab_gap_eV": 3.77, "highest_filled_state_shares": {"O": 0.94, "Si": 0.0, "Hf": 0.05, "C": 0.0, "Sr": 0.0}, "lowest_empty_state_shares": {"O": 0.7, "Si": 0.28, "Hf": 0.0, "C": 0.01, "Sr": 0.01}, "threshold_shift_V": -2.062, "largest_force_left_eV_per_angstrom": 1.844, "dopants": {"C": {"effective_coordination_number": 2.24, "oxygen_bond_angstrom": 1.202, "share_of_its_oxygens_on_Si": 0.0, "share_of_its_oxygens_on_Hf": 0.11}, "Sr": {"effective_coordination_number": 5.63, "oxygen_bond_angstrom": 2.565, "share_of_its_oxygens_on_Si": 0.21, "share_of_its_oxygens_on_Hf": 0.53}}, "Si_O_Si_bridges": 47, "oxygens_on_one_Si": 2, "O_O_bonds": 0}, "structure_from_the_learned_potentials": {"cell_angstrom": [10.5, 10.5, 30.0], "elements": "O O O O O O O O O O Si O O Si O Si O Si Si Si O O Si O Si Si O O O O O O O O O Si Si Si Si O O O O Si Si Si Si O O O O O O Si O Si Si Si O Si Si O O O Si O O O O O O O Hf O O Hf O O O Hf Hf O Hf O Hf Hf Hf Hf O Hf O O Hf O O O Hf Hf Hf O O O O O O O O O O O O Hf Hf O Hf Hf O O O Hf O O Hf O O O O O Hf O O O O O O Hf O O Hf O O O O Hf C Sr Sr O C O O Sr O O O O Sr O O O C O O C", "tags": "00000010100110011001011100111000000101111111001101010010101110101011111111121122221111221121212211222221111222121122121111112121212212212211222211111111111111111111", "positions_angstrom": [[5.554, 1.892, 6.38], [6.562, 4.452, 5.872], [10.26, 9.547, 7.817], [0.335, 1.472, 8.936], [4.855, 10.169, 7.744], [3.696, 0.195, 5.404], [9.549, 4.356, 12.149], [0.95, 10.071, 5.49], [8.6, 7.618, 11.289], [6.982, 8.707, 7.845], [5.445, 3.518, 6.674], [0.649, 6.463, 12.438], [4.808, 0.715, 11.258], [2.313, 3.588, 6.308], [0.058, 5.784, 8.083], [3.376, 7.029, 9.435], [3.828, 4.154, 14.346], [0.138, 5.9, 6.468], [1.889, 1.726, 8.54], [4.268, 7.556, 12.477], [4.656, 7.613, 8.65], [1.783, 7.48, 9.257], [1.376, 7.352, 13.608], [8.04, 3.938, 9.928], [2.177, 0.62, 5.864], [10.296, 10.442, 9.146], [6.893, 4.278, 12.33], [2.255, 0.062, 11.951], [8.225, 2.114, 11.758], [8.821, 9.131, 5.787], [3.919, 3.954, 6.216], [5.776, 3.847, 8.264], [0.394, 7.495, 6.119], [2.238, 0.575, 7.472], [6.264, 9.827, 5.604], [5.757, 9.956, 11.539], [7.304, 8.705, 6.232], [3.26, 1.182, 11.376], [1.318, 5.887, 9.114], [5.49, 6.481, 12.681], [8.819, 0.222, 9.862], [6.093, 5.572, 10.204], [3.693, 7.301, 10.996], [3.272, 3.794, 12.909], [7.601, 5.665, 6.314], [6.919, 4.729, 9.068], [8.578, 0.575, 11.433], [5.006, 9.0, 12.618], [7.612, 5.646, 7.936], [2.951, 5.503, 8.943], [9.173, 5.46, 5.868], [9.932, 0.269, 12.28], [2.057, 3.175, 7.855], [10.387, 9.056, 6.275], [0.592, 9.623, 10.311], [5.102, 0.3, 6.26], [5.644, 5.188, 11.711], [5.566, 8.991, 8.61], [1.689, 4.14, 12.702], [0.779, 9.908, 11.91], [8.223, 3.685, 11.519], [7.103, 7.134, 5.777], [4.228, 4.431, 11.721], [1.957, 2.213, 5.441], [0.552, 4.958, 11.921], [1.336, 4.87, 5.958], [5.939, 9.236, 10.129], [3.034, 7.376, 13.499], [3.325, 2.224, 12.582], [0.782, 4.991, 10.336], [2.785, 1.667, 9.898], [7.263, 10.302, 12.034], [4.805, 2.847, 18.853], [2.418, 0.316, 15.085], [9.948, 6.882, 18.717], [1.34, 7.303, 23.064], [8.49, 6.98, 13.512], [4.68, 4.029, 17.086], [8.339, 5.937, 24.54], [10.09, 4.638, 24.169], [4.842, 2.054, 23.067], [4.842, 5.934, 24.536], [10.112, 5.808, 20.49], [6.576, 9.432, 18.934], [10.318, 10.38, 17.297], [5.778, 5.727, 17.494], [6.588, 9.886, 24.166], [6.592, 4.641, 24.167], [0.816, 8.802, 13.088], [6.592, 0.49, 20.404], [6.588, 8.414, 22.774], [1.216, 9.017, 17.091], [1.339, 2.052, 23.068], [4.006, 4.185, 20.047], [1.338, 8.743, 24.589], [8.338, 0.684, 24.543], [4.929, 8.325, 19.297], [9.978, 0.632, 20.489], [10.088, 9.888, 24.167], [3.091, 3.163, 22.782], [10.09, 3.164, 22.781], [8.337, 8.743, 24.586], [4.843, 3.494, 24.593], [4.45, 10.219, 16.026], [1.273, 7.17, 20.899], [4.894, 6.887, 20.748], [8.526, 4.627, 20.436], [4.836, 0.684, 24.539], [10.09, 8.413, 22.777], [3.09, 8.415, 22.777], [8.824, 9.111, 17.263], [8.339, 7.302, 23.062], [2.726, 5.523, 20.437], [2.316, 6.236, 18.584], [4.839, 7.302, 23.062], [3.091, 4.638, 24.169], [4.858, 1.825, 20.906], [1.34, 5.933, 24.537], [2.97, 9.124, 19.412], [6.845, 5.709, 20.502], [10.443, 9.431, 19.365], [1.06, 4.487, 20.442], [1.397, 8.016, 18.791], [4.604, 7.3, 17.584], [8.341, 3.495, 24.593], [6.923, 6.929, 18.858], [10.087, 5.885, 22.581], [6.728, 0.959, 14.721], [8.34, 2.051, 23.069], [1.369, 1.292, 20.916], [1.339, 3.492, 24.596], [3.082, 0.636, 22.582], [0.25, 3.528, 16.199], [3.09, 5.887, 22.582], [10.085, 0.636, 22.584], [3.23, 0.512, 20.407], [4.839, 8.742, 24.59], [6.587, 0.636, 22.582], [8.402, 8.458, 19.197], [4.92, 9.823, 20.761], [1.337, 0.683, 24.541], [6.591, 5.886, 22.579], [6.592, 3.165, 22.779], [3.088, 9.889, 24.167], [9.855, 2.645, 16.013], [9.2, 6.89, 16.091], [2.35, 4.928, 16.228], [8.604, 2.945, 16.015], [3.423, 0.006, 15.567], [9.987, 1.348, 18.609], [0.951, 6.786, 15.03], [6.265, 3.609, 14.974], [6.35, 4.452, 19.016], [8.36, 7.146, 20.946], [8.346, 1.827, 20.917], [7.058, 5.619, 16.074], [8.389, 3.098, 18.596], [3.389, 1.478, 18.699], [7.579, 9.31, 14.758], [10.183, 1.37, 15.866], [8.56, 7.307, 12.4], [8.332, 9.839, 20.649], [6.455, 1.696, 18.784], [7.155, 10.379, 14.747]]}, "structure_after_r2SCAN": {"cell_angstrom": [10.5, 10.5, 30.0], "elements": "O O O O O O O O O O Si O O Si O Si O Si Si Si O O Si O Si Si O O O O O O O O O Si Si Si Si O O O O Si Si Si Si O O O O O O Si O Si Si Si O Si Si O O O Si O O O O O O O Hf O O Hf O O O Hf Hf O Hf O Hf Hf Hf Hf O Hf O O Hf O O O Hf Hf Hf O O O O O O O O O O O O Hf Hf O Hf Hf O O O Hf O O Hf O O O O O Hf O O O O O O Hf O O Hf O O O O Hf C Sr Sr O C O O Sr O O O O Sr O O O C O O C", "tags": "00000010100110011001011100111000000101111111001101010010101110101011111111121122221111221121212211222221111222121122121111112121212212212211222211111111111111111111", "positions_angstrom": [[5.554, 1.892, 6.38], [6.562, 4.452, 5.872], [10.26, 9.547, 7.817], [0.335, 1.472, 8.936], [4.855, 10.169, 7.744], [3.696, 0.195, 5.404], [9.479, 4.421, 12.184], [0.95, 10.071, 5.49], [8.747, 7.541, 11.026], [6.982, 8.707, 7.845], [5.445, 3.518, 6.674], [0.658, 6.332, 12.872], [4.825, 0.71, 11.218], [2.313, 3.588, 6.308], [0.058, 5.784, 8.083], [3.368, 7.053, 9.436], [3.606, 4.324, 14.303], [0.138, 5.9, 6.468], [1.889, 1.726, 8.54], [4.27, 7.57, 12.475], [4.656, 7.613, 8.65], [1.815, 7.582, 9.159], [1.439, 7.472, 13.746], [8.03, 3.95, 9.934], [2.177, 0.62, 5.864], [10.296, 10.442, 9.146], [6.842, 4.299, 12.286], [2.261, 0.136, 11.947], [8.256, 2.13, 11.728], [8.821, 9.131, 5.787], [3.919, 3.954, 6.216], [5.776, 3.847, 8.264], [0.394, 7.495, 6.119], [2.238, 0.575, 7.472], [6.264, 9.827, 5.604], [5.78, 9.962, 11.529], [7.304, 8.705, 6.232], [3.3, 1.223, 11.379], [1.267, 6.01, 9.149], [5.458, 6.441, 12.672], [8.825, 0.205, 9.862], [6.058, 5.59, 10.162], [3.66, 7.327, 11.001], [3.206, 3.802, 12.87], [7.601, 5.665, 6.314], [6.919, 4.729, 9.068], [8.588, 0.592, 11.432], [5.033, 8.99, 12.582], [7.612, 5.646, 7.936], [2.876, 5.521, 9.032], [9.173, 5.46, 5.868], [9.947, 0.266, 12.261], [2.057, 3.175, 7.855], [10.387, 9.056, 6.275], [0.633, 9.645, 10.285], [5.102, 0.3, 6.26], [5.595, 5.173, 11.651], [5.566, 8.991, 8.61], [1.63, 3.963, 12.47], [0.814, 9.953, 11.876], [8.192, 3.704, 11.537], [7.103, 7.134, 5.777], [4.173, 4.445, 11.682], [1.957, 2.213, 5.441], [0.492, 4.999, 12.014], [1.336, 4.87, 5.958], [5.964, 9.236, 10.119], [3.079, 7.408, 13.536], [3.422, 2.232, 12.611], [0.633, 5.354, 10.454], [2.797, 1.693, 9.895], [7.282, 10.312, 12.026], [4.973, 4.581, 18.741], [2.147, 2.363, 16.027], [10.064, 8.264, 18.407], [1.36, 8.887, 22.702], [8.518, 7.704, 13.355], [4.572, 5.642, 16.895], [8.359, 7.522, 24.178], [10.11, 6.222, 23.807], [4.862, 3.638, 22.706], [4.862, 7.519, 24.175], [10.143, 7.232, 20.171], [6.573, 10.926, 18.677], [10.242, 11.677, 16.918], [5.745, 7.354, 17.078], [6.608, 11.471, 23.804], [6.612, 6.226, 23.805], [0.865, 8.793, 12.971], [6.622, 2.012, 20.071], [6.608, 9.999, 22.413], [1.075, 10.248, 16.657], [1.359, 3.637, 22.707], [4.667, 6.14, 20.048], [1.358, 10.327, 24.228], [8.357, 2.269, 24.182], [4.801, 9.97, 18.939], [9.98, 2.097, 20.125], [10.107, 11.473, 23.806], [3.11, 4.748, 22.421], [10.11, 4.749, 22.419], [8.356, 10.328, 24.225], [4.863, 5.079, 24.232], [4.23, 11.875, 16.464], [1.355, 8.649, 20.555], [4.912, 8.647, 20.449], [8.513, 6.127, 20.103], [4.856, 2.269, 24.177], [10.11, 9.998, 22.415], [3.109, 10.0, 22.415], [8.755, 10.426, 16.928], [8.359, 8.887, 22.7], [2.897, 7.104, 20.167], [2.735, 7.949, 18.4], [4.858, 8.887, 22.701], [3.111, 6.222, 23.808], [4.853, 3.494, 20.572], [1.36, 7.518, 24.176], [2.849, 10.889, 18.968], [6.748, 7.155, 20.107], [10.416, 10.847, 19.022], [1.242, 6.032, 19.963], [1.419, 9.468, 18.46], [4.802, 9.084, 17.145], [8.36, 5.08, 24.232], [6.967, 8.374, 18.495], [10.107, 7.47, 22.22], [6.263, 1.958, 14.599], [8.36, 3.636, 22.707], [1.337, 2.894, 20.555], [1.359, 5.076, 24.235], [3.102, 2.221, 22.221], [-0.241, 4.638, 16.063], [3.11, 7.472, 22.221], [10.105, 2.22, 22.222], [3.187, 2.23, 20.025], [4.859, 10.327, 24.228], [6.607, 2.221, 22.221], [8.354, 9.909, 18.917], [4.84, 11.525, 20.338], [1.356, 2.268, 24.18], [6.611, 7.471, 22.218], [6.612, 4.749, 22.418], [3.108, 11.474, 23.806], [9.465, 3.721, 15.661], [9.271, 8.115, 15.957], [2.194, 5.204, 16.315], [8.2, 3.921, 15.638], [3.186, 1.873, 16.276], [9.984, 2.714, 18.201], [1.052, 7.311, 15.264], [6.067, 4.804, 14.958], [6.545, 5.953, 18.432], [8.372, 8.631, 20.593], [8.389, 3.343, 20.526], [7.003, 7.003, 15.691], [8.487, 4.57, 18.22], [3.303, 3.48, 18.444], [6.654, 10.188, 14.997], [9.921, 2.516, 15.369], [8.643, 7.625, 12.19], [8.331, 11.344, 20.346], [6.435, 3.238, 18.466], [6.464, 11.322, 14.814]]}, "run_times": ["melt and quench of 2 cells with the learned potential PET-MAD, 64 runs (164 atoms): 3,120 to 6,365 s each on 4 vCPUs (AMD EPYC, Intel Xeon).", "r²SCAN relaxation, 126 runs (164 atoms): 110 to 1,113 s each on 16 vCPUs (AMD EPYC, Intel Xeon).", "HSE06 single point, 4 runs (164 atoms): 417 to 576 s each on 16 vCPUs (AMD EPYC)."]}